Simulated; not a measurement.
{"formula": "Y3InO", "space_group": "C2/c", "property": "electric field gradients and quadrupole couplings", "method": {"name": "r²SCAN", "program": "dft", "known_error": "In our tests on 74 crystals, 83 quadrupole couplings of various elements lay typically 10% from the measured ones, and within 25% four times in five, though small ones can be far off."}, "notes": ["The gradients are for atoms at rest. Vzz is the tensor's principal value of largest size. A coupling is the size of eQVzz/h, for the isotope's tabulated quadrupole moment Q (Stone, IAEA, INDC(NDS)-0833, 2021). A site's number counts its element's sites in the structure's order.", "Spin–orbit coupling is left out, which can move the gradients at and beside In. In our tests it moved some heavy elements' by next to nothing, and Bi's in Bi₂Se₃ by over half."], "caution": "Some of these results are doubtful; see the notes after them.", "values": {"sites": {"Y1": {"Vzz_1e21_V_per_m2": -10.7, "asymmetry": 0.11}, "Y2": {"Vzz_1e21_V_per_m2": -9.03, "asymmetry": 0.58}, "In": {"Vzz_1e21_V_per_m2": -1.64, "asymmetry": 0.8, "Vzz_axis": "along b", "isotope": "115In", "quadrupole_coupling_size_MHz": 30.6, "highest_NQR_line_MHz": 4.83}, "O": {"Vzz_1e21_V_per_m2": 3.65, "asymmetry": 0.24, "isotope": "17O", "quadrupole_coupling_size_MHz": 2.26, "highest_NQR_line_MHz": 0.671}}}, "structure": {"cell": {"a": 6.536, "b": 11.599, "c": 6.507, "beta": 102.97}, "sites": [["Y", "4e", 0, 0.2499, 0.25], ["Y", "8f", 0.2411, 0.4675, -0.0044], ["In", "4e", 0, 0.7574, 0.25], ["O", "4e", 0, 0.442, 0.25]], "relaxed_in": "r²SCAN", "starting_structure": "a calculated one from the Alexandria database"}, "ground_state": {"method": "r²SCAN", "program": "dft", "energy_above_hull_meV_per_atom": 70, "magnetic_order": "none"}, "notes_on_the_results": {"notes": ["By Löwdin's projections, In's p orbital along the axis of Vzz holds 0.94 electrons, and the two across it 0.88 each on average. These counts move charge from anions to cations, so they compare only between sites with like neighbours, and to about 0.03 electron. In our tests an imbalance of under 0.2 electron followed the gradient poorly.", "At Y1, Y2 and O, a coarser mesh of k-points may change the gradient by up to a quarter, or by 0.04 × 10²¹ V/m² where it is small.", "The remaining notes are on the crystal's structure and ground state.", "Another structure of this formula, one built by analogy with a form of Pr₃InO, in space group Pm-3m, lies 55 meV per atom below the crystal."]}, "run_times": {"this_property": ["r²SCAN single point with electric field gradients, 2 runs (10 atoms): 27 s (864 k-points) and 52 s (1,760 k-points) on 16 vCPUs.", "r²SCAN single point (10 atoms, 432 k-points): 25 s on 16 vCPUs (Intel Xeon).", "Together these used 28 vCPU-minutes."]}}